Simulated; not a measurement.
{"formula": "Sr3Fe2ZrO9", "space_group": "P-3m1", "property": "relaxed structure and formation energy", "method": {"name": "r²SCAN+U (U = 2.5 eV on Fe)", "program": "dft", "known_error": "On oxides and halides with a U in our tests, it missed measured formation enthalpies by 0.03 eV per atom and volumes by 1% on average. Its competing phases and elements may have used one too. Put on one zero, their energies agreed within 0.13 meV per atom in nine of ten, but about one magnetic run in fifty ended in another state."}, "notes": ["A learned potential took the relaxation's first steps, and DFT finished it. No distortion of lower symmetry was looked for, except any that an order of spins or orbitals brings, so the crystal may be unstable against one.", "The hull is built from a list of measured and predicted phases of these elements, in the same method. Most of those were relaxed by a learned potential and then loosely by DFT, which in a few left the potential's cell as it was.", "The energies of the metals with a U, and of O₂, F₂ and Cl₂, each have a shift that is fitted to measured formation enthalpies.", "The states at the Fermi level are averaged over about 0.1 eV.", "A label such as Sr1 counts that element's sites, in the structure's order.", "Our list of phases has no other structure of this formula, so none was compared.", "r²SCAN+U can choose the wrong magnetic order, or give one to a crystal that really has none."], "caution": "Some of these results are doubtful; see the notes after them.", "values": {"formation_energy_eV_per_atom": -2.689, "energy_above_hull_meV_per_atom": 29, "band_gap_eV": 0.0, "states_at_fermi_level_per_eV_per_atom": 0.06, "unenhanced_sommerfeld_coefficient_mJ_per_K2_per_mol_of_atoms": 0.13, "density_g_per_cm3": 5.5, "volume_Å3_per_atom": 12.28, "magnetic_order": "ferromagnetic", "kind_of_order_is_decided_in_this_method": true, "net_moment_μB_per_formula_unit": 8.0, "dimensions_of_bonding": 3, "is_polar": false, "nearest_neighbours_Å": {"Fe–O": 1.91, "Zr–O": 2.05, "Sr–O": 2.72}, "neighbours": {"Sr1": "12 O (6 at 2.77 and 6 at 2.79 Å) [SrO₁₂ cuboctahedron]", "Sr2": "12 O (3 at 2.72, 6 at 2.79 and 3 at 2.89 Å) [SrO₁₂ cuboctahedron]", "Fe": "6 O (3 at 1.91 and 3 at 1.95 Å) [FeO₆ octahedron]", "Zr": "6 O at 2.05 Å [ZrO₆ octahedron]", "O1": "2 Fe at 1.95 Å (180° apart) and 4 Sr (2 at 2.72 and 2 at 2.79 Å)", "O2": "1 Fe at 1.91 Å, 1 Zr at 2.05 Å (Fe–O–Zr 179°) and 4 Sr (1 at 2.77, 2 at 2.79 and 1 at 2.89 Å)"}, "shortest_distances_of_other_pairs_Å": {"Sr–Fe": 3.3, "Sr–Zr": 3.42, "Sr–Sr": 3.89, "Fe–Fe": 3.91, "Fe–Zr": 3.96}, "lowest_mixture_of_other_formulas": [{"formula": "SrFeO3", "space_group": "Pm-3m", "share_of_atoms": 0.667, "formation_energy_eV_per_atom": -2.236, "structure_is_from": "the Materials Project"}, {"formula": "SrZrO3", "space_group": "Pnma", "share_of_atoms": 0.333, "formation_energy_eV_per_atom": -3.681, "structure_is_from": "the Materials Project"}], "energy_above_that_mixture_meV_per_atom": 29}, "structure": {"cell": {"a": 5.574, "c": 6.845}, "sites": [["Sr", "1a", 0, 0, 0], ["Sr", "2d", "1/3", "2/3", 0.3203], ["Fe", "2d", "1/3", "2/3", 0.8379], ["Zr", "1b", 0, 0, 0.5], ["O", "3e", 0.5, 0, 0], ["O", "6i", 0.1719, 0.8281, 0.6766]], "relaxed_in": "r²SCAN+U (U = 2.5 eV on Fe)", "before_relaxation": {"source": "a calculated one from the Alexandria database", "space_group": "P-3m1", "cell": {"a": 5.658, "c": 6.949}, "sites": [["Sr", "1a", 0, 0, 0], ["Sr", "2d", "1/3", "2/3", 0.3187], ["Fe", "2d", "1/3", "2/3", 0.8376], ["Zr", "1b", 0, 0, 0.5], ["O", "3e", 0.5, 0, 0], ["O", "6i", 0.1715, 0.8285, 0.676]]}}, "notes_on_the_results": {"notes": ["Through its 12 O, Sr1 shares faces with 6 Sr, 6 Fe and 2 Zr, and corners with 12 Sr. Through its 12 O, Sr2 shares faces with 6 Sr, 5 Fe and 3 Zr, and corners with 12 Sr. Through its 6 O, Fe shares faces with 8 Sr, and corners with 3 Fe (Fe–O–Fe 180°) and 3 Zr. Through its 6 O, Zr shares faces with 8 Sr, and corners with 6 Fe.", "The formation energy is relative to fcc Sr (ferromagnetic in r²SCAN, unlike the real metal; the moments lower that metal by about 8 meV per Sr atom), Fe's fitted energy, ω-Zr (not its usual form) and O₂'s fitted energy.", "The Fe ions lie on a symmetry axis and, by a rough count from the net moment, may have their d level partly filled, and no run started from a Jahn–Teller distortion that alternates from ion to ion. So r²SCAN+U could have missed a gap that needs such a distortion, or an order of the orbitals or charges.", "Occupations of the d shells' natural orbitals, out of 1 for each spin, with U = 2.5 eV on Fe: Fe, majority 1.00 × 3, 0.87 × 2 and minority 0.31 × 2, 0.15 × 3.", "The electrons with a U may settle in several states, and this is the lowest that a search found in this cell.", "It has no gap, as the valence and conduction bands overlap, by at least 0.48 eV.", "The crystal comes out as a metal with its U, which suits insulators: a U favours moments, and an order of charges or orbitals that would open a gap can be missed."]}, "run_times": {"relaxation_and_ground_state": ["The learned potential PET-OMat, first guess at the structure, which DFT may not use (15 atoms): 12 s on 4 vCPUs (AMD EPYC).", "r²SCAN+U single point, 15 runs (15 atoms, spin-polarised): from 6 s (36 k-points, light settings) to 41 s (4×4×4 k-mesh) on 4 vCPUs (AMD EPYC), summing to 5.1 min.", "r²SCAN+U single point, 10 runs (spin-polarised): from 9 s (30 atoms, 72 k-points, light settings) to 89 s (60 atoms, 96 k-points, light settings) on 16 vCPUs (AMD EPYC), summing to 4.4 min.", "r²SCAN+U search for the lowest filling of the orbitals, 2 runs (15 atoms, 18 k-points, spin-polarised, light settings): 8 to 70 s each on 4 vCPUs (AMD EPYC).", "r²SCAN+U relaxation, 2 runs (spin-polarised): 24 s (15 atoms, 288 k-points, 6 steps) and 31 s (30 atoms, 144 k-points, 5 steps) on 16 vCPUs (AMD EPYC).", "r²SCAN+U single point (15 atoms, 144 k-points, light settings): 11 s on 4 vCPUs (AMD EPYC).", "r²SCAN+U single point (15 atoms, 144 k-points, light settings): 25 s on 16 vCPUs (AMD EPYC).", "r²SCAN+U single point with band energies, 4 runs (15 atoms, 486 k-points, spin-polarised): from 18 s (bands at 17 k-points) to 33 s (bands at 396 k-points) on 16 vCPUs (AMD EPYC), summing to 1.7 min.", "Together these used 2.4 vCPU-hours."]}}